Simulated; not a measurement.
{"formula": "Ca4Rh", "space_group": "Pm-3m", "property": "relaxed structure and formation energy", "method": {"name": "r²SCAN", "program": "dft", "known_error": "On alloys and other crystals with few anions or none in our tests, it missed measured formation enthalpies by 0.05 eV per atom and volumes by 1.5% on average. Its competing phases and elements may have used any of our builds. Put on one zero, their energies agreed within 0.13 meV per atom in nine of ten, but about one magnetic run in fifty ended in another state."}, "notes": ["A learned potential took the relaxation's first steps, and DFT finished it. No distortion of lower symmetry was looked for, except any that an order of spins or orbitals brings, so the crystal may be unstable against one.", "The hull is built from a list of measured and predicted phases of these elements, in the same method. Most of those were relaxed by a learned potential and then loosely by DFT, which in a few left the potential's cell as it was.", "In our tests the cohesive energies of 22 transition metals missed by 0.4 eV per atom on average, and a compound carries its elements' errors in proportion.", "The states at the Fermi level are averaged over about 0.1 eV.", "A label such as Ca1 counts that element's sites, in the structure's order.", "The formation energy is relative to fcc Ca and fcc Rh."], "structure": {"cell": {"a": 5.59}, "sites": [["Ca", "1a", 0, 0, 0], ["Ca", "3c", 0, 0.5, 0.5], ["Rh", "1b", 0.5, 0.5, 0.5]], "relaxed_in": "r²SCAN", "before_relaxation": {"source": "a calculated one from the Alexandria database", "space_group": "Pm-3m", "cell": {"a": 5.598}, "sites": [["Ca", "1a", 0, 0, 0], ["Ca", "3c", 0, 0.5, 0.5], ["Rh", "1b", 0.5, 0.5, 0.5]]}}, "values": {"formation_energy_eV_per_atom": -0.195, "energy_above_hull_meV_per_atom": 56, "cohesive_energy_eV_per_atom": 2.95, "band_gap_eV": 0.0, "states_at_fermi_level_per_eV_per_atom": 0.74, "unenhanced_sommerfeld_coefficient_mJ_per_K2_per_mol_of_atoms": 1.74, "density_g_per_cm3": 2.5, "volume_Å3_per_atom": 34.93, "magnetic_order": "none", "dimensions_of_bonding": 3, "is_polar": false, "nearest_neighbours_Å": {"Ca–Rh": 2.79, "Ca–Ca": 3.95}, "neighbours": {"Ca1": "12 Ca at 3.95 Å [cuboctahedron]", "Ca2": "2 Rh at 2.79 Å (180° apart) and 12 Ca at 3.95 Å", "Rh": "6 Ca at 2.79 Å [octahedron]"}, "lowest_mixture_of_other_formulas": [{"formula": "Ca5Rh", "space_group": "Pnma", "share_of_atoms": 0.6, "formation_energy_eV_per_atom": -0.215, "structure_is_from": "the Materials Project"}, {"formula": "Ca3Rh", "space_group": "Pnma", "share_of_atoms": 0.4, "formation_energy_eV_per_atom": -0.305, "structure_is_by_analogy": true}], "energy_above_that_mixture_meV_per_atom": 56}, "notes_on_the_results": {"notes": ["Another structure of this formula, one from Alexandria in space group Cmce, lies 27 meV per atom below the crystal. That structure has a formation energy of −0.222 eV per atom and 35.7 Å³ per atom, and is listed with 10 atoms in its primitive cell. On its own mesh of k-points, that structure's gap is zero in r²SCAN.", "No lower state came from starting with parallel or opposed spins."]}, "run_times": {"relaxation_and_ground_state": ["The learned potential PET-MAD, first guess at the structure, which DFT may not use (5 atoms): 7 s on 4 vCPUs (Intel Xeon).", "r²SCAN single point, 7 runs: from 5 s (5 atoms, 256 k-points, light settings) to 24 s (10 atoms, 128 k-points, spin-polarised, light settings) on 4 vCPUs (Intel Xeon), summing to 74 s.", "r²SCAN relaxation (5 atoms, 256 k-points, 4 steps): 11 s on 4 vCPUs (Intel Xeon).", "r²SCAN single point with band energies (5 atoms, 256 k-points, bands at 68 k-points): 9 s on 4 vCPUs (Intel Xeon).", "Together these used 6.7 vCPU-minutes."]}}